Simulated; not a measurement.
{"formula": "GaSnMoO6", "space_group": "P4_2nm", "property": "phonon spectrum", "method": {"name": "harmonic phonons by finite displacements in r²SCAN+U", "program": "The DFT code for the forces and phonopy 4.13 for the interpolation, with our own scripts for the force constants and sums", "known_error": "In our tests of r²SCAN on magnetic insulators, mostly with a U, the highest optical frequency at Γ, without any longitudinal shift, was typically 1% from the measured one and at worst 35% (17 crystals), and the entropy, which lacks the spins' part, up to 22% too low (4)."}, "notes": ["The force constants are from frozen waves at 6 distinct wavevectors, on a superlattice that is at least 9 Å across.", "The LO–TO splitting is from Born charges and ε∞ found by perturbation theory with PBEsol+U, on the crystal as relaxed in PBEsol+U, with a U of 4.38 eV on Mo, so the longitudinal modes and the highest frequency are less sure than the rest.", "On a superlattice under 10 Å across the displacements may be off by 5% or more, since it has few of the long waves on which they rest.", "The sums over the modes are given whether or not the crystal survives to each temperature, and leave out anharmonicity, thermal expansion and the spins' part.", "An instability between the calculated wavevectors could be missed, as could a weak one to a uniform strain.", "The Debye temperature is that of a Debye spectrum with the same mean frequency, and can lie far from the usual one, which rests on the sound waves.", "The dispersion's lines are in the reciprocal axes of the conventional cell, and run from Γ up to the wave that doubles the primitive cell. A point with * is interpolated, which is least sure for the lowest branches, and can make a real mode imaginary. At ζ = 0 the longitudinal modes have their shift for that direction. On a superlattice under 10 Å across, a low mode with * can be off by half or more, as one was in our test of HfVGe.", "The values leave out spin–orbit coupling.", "The remaining notes are on the crystal's structure and ground state.", "The gap in r²SCAN+U may be too narrow, but a U on Mo or W can also open a gap in a crystal that is really a metal.", "r²SCAN+U can choose the wrong magnetic order, or give one to a crystal that really has none.", "A U can give moments to a compound with one d electron that really has none, as it does the metal SrVO₃, and VO₂, whose ions really pair."], "values": {"has_imaginary_modes": false, "highest_frequency_cm-1": 810, "optical_frequencies_at_gamma_cm-1": [108, 108, 128, 128, 146, 151, 198, 198, 223, 223, 238, 241, 251, 265, 269, 269, 273, 291, 291, 305, 305, 311, 312, 312, 361, 384, 396, 422, 440, 440, 485, 485, 490, 490, 496, 508, 519, 519, 578, 591, 591, 595, 608, 628, 628, 637, 647, 696, 704, 782, 808], "frequencies_at_zone_boundary_cm-1": {"Z": [67, 67, 71, 71, 142, 142, 149, 149, 175, 175, 193, 193, 205, 205, 207, 207, 284, 284, 297, 297, 304, 304, 310, 310, 311, 311, 320, 320, 410, 410, 434, 434, 483, 483, 490, 490, 500, 500, 522, 522, 584, 584, 590, 590, 619, 619, 628, 628, 665, 665, 711, 711, 800, 800], "M": [74, 74, 111, 111, 122, 122, 131, 131, 189, 189, 218, 218, 249, 249, 270, 270, 271, 271, 288, 288, 293, 293, 303, 303, 323, 323, 329, 329, 383, 383, 422, 422, 437, 437, 478, 478, 497, 497, 516, 516, 523, 523, 538, 538, 601, 601, 632, 632, 696, 696, 747, 747, 792, 792], "A": [79, 79, 97, 97, 134, 134, 175, 177, 202, 205, 216, 216, 220, 220, 234, 234, 264, 264, 271, 271, 286, 291, 321, 322, 325, 329, 361, 361, 381, 381, 415, 430, 434, 434, 478, 478, 493, 493, 509, 509, 521, 522, 548, 548, 601, 601, 631, 631, 690, 695, 749, 750, 790, 792], "X": [116, 116, 142, 142, 154, 154, 172, 172, 176, 176, 180, 180, 218, 218, 252, 252, 265, 265, 273, 273, 298, 298, 311, 311, 321, 321, 341, 341, 393, 393, 418, 418, 466, 466, 479, 479, 493, 493, 508, 508, 534, 534, 576, 576, 627, 627, 648, 648, 688, 688, 744, 744, 796, 796], "R": [125, 125, 139, 139, 154, 154, 169, 169, 179, 179, 192, 192, 235, 235, 242, 242, 253, 253, 273, 273, 283, 283, 294, 294, 327, 327, 366, 366, 379, 379, 424, 424, 457, 457, 484, 484, 495, 495, 497, 497, 536, 536, 591, 591, 618, 618, 658, 658, 674, 674, 756, 756, 786, 786]}, "dispersion_cm-1": {"(ζ, 0, 0)": {"ζ = 0": [0, 0, 0, 108, 110, 128, 130, 146, 151, 198, 220, 223, 238, 241, 244, 251, 265, 269, 273, 279, 291, 304, 305, 311, 311, 312, 361, 379, 384, 396, 422, 440, 451, 485, 485, 490, 496, 508, 511, 519, 539, 578, 591, 595, 608, 615, 628, 637, 647, 697, 704, 759, 782, 808], "ζ = 1/4*": [70, 94, 117, 119, 130, 131, 140, 145, 174, 200, 202, 207, 212, 239, 244, 251, 258, 273, 288, 289, 292, 296, 305, 308, 315, 318, 342, 368, 383, 406, 412, 436, 460, 476, 478, 483, 489, 496, 508, 525, 531, 550, 578, 595, 606, 625, 633, 652, 686, 693, 699, 766, 783, 805], "ζ = 1/2": [116, 116, 142, 142, 154, 154, 172, 172, 176, 176, 180, 180, 218, 218, 252, 252, 265, 265, 273, 273, 298, 298, 311, 311, 321, 321, 341, 341, 393, 393, 418, 418, 466, 466, 479, 479, 493, 493, 508, 508, 534, 534, 576, 576, 627, 627, 648, 648, 688, 688, 744, 744, 796, 796]}, "(ζ, ζ, 0)": {"ζ = 0": [0, 0, 0, 108, 110, 128, 130, 146, 151, 198, 220, 223, 238, 241, 244, 251, 265, 269, 273, 279, 291, 304, 305, 311, 311, 312, 361, 379, 384, 396, 422, 440, 451, 485, 485, 490, 496, 508, 511, 519, 539, 578, 591, 595, 608, 615, 628, 637, 647, 697, 704, 759, 782, 808], "ζ = 1/4*": [70, 91, 110, 129, 133, 146, 151, 170, 176, 189, 195, 212, 216, 225, 247, 253, 262, 277, 285, 289, 294, 297, 300, 318, 319, 321, 332, 359, 378, 402, 404, 444, 446, 462, 475, 484, 489, 498, 507, 520, 530, 550, 572, 581, 595, 615, 628, 651, 678, 698, 726, 760, 783, 810], "ζ = 1/2": [74, 74, 111, 111, 122, 122, 131, 131, 189, 189, 218, 218, 249, 249, 270, 270, 271, 271, 288, 288, 293, 293, 303, 303, 323, 323, 329, 329, 383, 383, 422, 422, 437, 437, 478, 478, 497, 497, 516, 516, 523, 523, 538, 538, 601, 601, 632, 632, 696, 696, 747, 747, 792, 792]}, "(0, 0, ζ)": {"ζ = 0": [0, 0, 0, 108, 108, 128, 128, 146, 151, 198, 198, 223, 223, 238, 241, 251, 266, 269, 269, 273, 291, 291, 305, 305, 312, 312, 316, 361, 384, 422, 440, 440, 485, 485, 490, 490, 496, 504, 519, 519, 574, 591, 591, 595, 608, 628, 628, 637, 647, 663, 697, 720, 787, 808], "ζ = 1/4*": [37, 37, 74, 94, 94, 139, 139, 154, 165, 197, 197, 204, 210, 212, 212, 245, 276, 279, 279, 291, 291, 301, 307, 307, 310, 310, 322, 342, 396, 419, 437, 437, 484, 484, 490, 490, 497, 503, 521, 521, 577, 591, 591, 591, 611, 628, 628, 629, 655, 666, 703, 717, 791, 806], "ζ = 1/2": [67, 67, 71, 71, 142, 142, 149, 149, 175, 175, 193, 193, 205, 205, 207, 207, 284, 284, 297, 297, 304, 304, 310, 310, 311, 311, 320, 320, 410, 410, 434, 434, 483, 483, 490, 490, 500, 500, 522, 522, 584, 584, 590, 590, 619, 619, 628, 628, 665, 665, 711, 711, 800, 800]}}, "density_of_states": {"bin_width_cm-1": 50, "percent_of_modes": [0, 2, 9, 8, 8, 12, 10, 5, 5, 10, 7, 4, 6, 5, 2, 4, 1]}, "mean_frequency_cm-1": 390, "mean_frequency_by_element_cm-1": {"Ga": 221, "Sn": 209, "Mo": 261, "O": 470}, "debye_temperature_of_the_mean_frequency_K": 748, "widest_gap_cm-1": 8, "branch_groups": [{"branches": 52, "range_cm-1": [0, 767], "kinetic_energy_percent": {"O": 65, "Ga": 12, "Mo": 12, "Sn": 11}}, {"branches": 2, "range_cm-1": [775, 810], "kinetic_energy_percent": {"O": 97}}], "zero_point_energy_meV_per_atom": 72.5, "vibrational_free_energy_meV_per_atom": {"50 K": 72, "100 K": 71, "200 K": 64, "298 K": 51, "600 K": -27, "1000 K": -184}, "vibrational_entropy_J_per_K_mol_atoms": {"50 K": 0.6, "100 K": 3.3, "200 K": 10.3, "298 K": 16.8, "600 K": 31.4, "1000 K": 43.5}, "isochoric_heat_capacity_J_per_K_mol_atoms": {"50 K": 1.8, "100 K": 6.4, "200 K": 14.0, "298 K": 18.3, "600 K": 22.9, "1000 K": 24.2}, "isochoric_specific_heat_at_298_K_J_per_g_K": 0.434, "mean_on_site_force_constant_N_per_m": {"Ga": 239, "Sn": 410, "Mo": 498, "O": 237}, "rms_displacement_along_one_axis_at_298_K_Å": {"Ga": 0.062, "Sn": 0.055, "Mo": 0.052, "O": 0.07}, "rms_displacement_along_one_axis_at_0_K_Å": {"Ga": 0.036, "Sn": 0.03, "Mo": 0.03, "O": 0.052}, "rms_displacement_by_axis_at_298_K_Å": {"Ga": {"c": 0.056, "perpendicular to c": 0.065}, "Sn": {"c": 0.051, "perpendicular to c": 0.057}, "Mo": {"c": 0.049, "perpendicular to c": 0.054}, "O": {"c": 0.063, "perpendicular to c": 0.073}}}, "structure": {"cell": {"a": 4.612, "c": 9.358}, "sites": [["Ga", "2a", 0, 0, 0], ["Sn", "2a", 0, 0, 0.334], ["Mo", "2a", 0, 0, 0.6672], ["O", "4c", 0.1885, 0.1885, 0.8338], ["O", "4c", 0.1989, 0.1989, 0.5057], ["O", "4c", 0.2032, 0.2032, 0.163]], "relaxed_in": "r²SCAN+U (U = 2.7 eV on Mo)", "starting_structure": "a calculated one from the Alexandria database"}, "ground_state": {"method": "r²SCAN+U", "program": "dft", "energy_above_hull_meV_per_atom": 14, "magnetic_order": "antiferromagnetic"}, "notes_on_the_results": {"notes": ["The optical frequencies at Γ are without the shift of the longitudinal modes, which takes none above the highest.", "The zone's boundary is listed only where a wave doubles the cell. The softest mode there has 40% of its kinetic energy on Sn, 27% on Mo, 18% on Ga and 16% on O, and moves the atoms mostly perpendicular to c.", "The forces are those of its calculated antiferromagnetic order at 0 K."]}, "run_times": {"this_property": ["r²SCAN+U single point (18 atoms, 128 k-points, spin-polarised): 56 s on 4 vCPUs (AMD EPYC).", "r²SCAN+U single point, 74 runs (spin-polarised): from 19 s (18 atoms, 128 k-points) to 76 s (36 atoms, 64 k-points) on 16 vCPUs, summing to 61 min.", "PBEsol+U single point, 5 runs (18 atoms, spin-polarised): from 14 s (32 k-points, light settings) to 40 s (192 k-points) on 4 vCPUs (AMD EPYC), summing to 1.8 min.", "PBEsol+U search for the lowest filling of the orbitals, 2 runs (18 atoms, 16 k-points, spin-polarised, light settings): 9 to 60 s each on 4 vCPUs (AMD EPYC).", "PBEsol+U relaxation (18 atoms, 75 k-points, spin-polarised, 5 steps): 16 s on 16 vCPUs (AMD EPYC).", "PBEsol+U single point with band energies, 3 runs (18 atoms, 192 k-points, spin-polarised): from 17 s (bands at 53 k-points) to 26 s (bands at 88 k-points) on 16 vCPUs (AMD EPYC), summing to 63 s.", "PBEsol+U DFPT permittivity and Born charges with their ground state (18 atoms, 64 k-points, further k-points of its own for the field's response, spin-polarised): 38 s on 16 vCPUs (AMD EPYC).", "phonopy, phonon spectrum and thermal properties from given force constants (18 atoms): 4 s on 4 vCPUs (AMD EPYC).", "phonopy, phonon density of states from given force constants (18 atoms): 3 s on 4 vCPUs (AMD EPYC).", "phonopy, phonon dispersion from given force constants (18 atoms): 2 s on 4 vCPUs (AMD EPYC).", "Together these used 17 vCPU-hours."]}}